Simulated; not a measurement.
{"material": "amorphous Al₂Hf₂O₇ on monolayer MoTe₂", "family": "amorphous insulators on monolayer channels", "design": {"channel": "MoTe2", "host": "Al", "guest": "Hf", "share": 0.5, "nitrogen": 0}, "what": "one cell of amorphous Al₂Hf₂O₇", "formula": "Al20Hf20O70", "method": "Quenched from the melt with the learned potential PET-MAD, which also gave the vibrations, and relaxed with its cell in r²SCAN (our DFT code). The gap with vibrations is from one snapshot, so its difference from the gap at rest is noisy. A gap is at Γ. It passes over one filled level for every 20 anions, and up to as many empty ones that are spread over fewer than ten atoms. The optical permittivity is from r²SCAN in VASP.", "check_against_measurements": {"summary": "This method failed its check, against 20 barriers for holes by photoemission on MoS₂ and WS₂ of one or more layers. A change of insulator was 1.31 eV off (root mean square), where 0.5 was allowed and predicting no change gives 1.28. The values were 1.0 eV off, and the worst, one each of TiO₂ and ZnO, 2.5 eV. Three changes of channel on silica were 0.95 eV off, against 0.57. Six conduction edges by internal photoemission were from 0.4 eV too low to 1.4 eV too high. These figures are from before hydrogen was tethered to the anions in the melt. The channel's gap, which the barrier for electrons subtracts, is unchecked, as are the density, the permittivity and the bonds.", "properties": {}}, "caveats": ["By our own rule, a cell is partly crystallised if its cations' strongest Bragg peak is over half a perfect crystal's. Glassy ones have 0.15 to 0.4 of it, and some lie between.", "The hybrid's gaps of these glasses can miss those of real films by about 2 eV either way. Silica's is 9.9 eV against a measured 8.9 (Afanas'ev and Stesmans, 2000)."], "quench_ps": 14.1, "partly_crystallised": false, "density_g_cm3": 6.35, "optical_permittivity_zz": 3.397, "gap_ev": {"r2scan": 4.904, "hse06": 5.975, "dielectric_dependent_pbe0": 7.151, "dielectric_dependent_pbe0_with_vibrations": 6.899}, "cations": {"Al": {"anions_around": 4.55, "median_bond_angstrom": 1.807}, "Hf": {"anions_around": 6.3, "median_bond_angstrom": 2.112}}, "largest_force_left_ev_angstrom": 0.035, "structure_from_learned_potential": {"lattice_angstrom": [[11.104, 0.0, 0.0], [0.0, 11.104, 0.0], [0.0, 0.0, 11.104]], "sites_fractional": [["Al", 0.8036, 0.0852, 0.2754], ["O", 0.5436, 0.5165, 0.6985], ["O", 0.5083, 0.0862, 0.8491], ["Al", 0.7597, 0.2587, 0.68], ["O", 0.274, 0.4032, 0.3376], ["O", 0.5538, 0.6606, 0.4867], ["O", 0.6105, 0.8568, 0.0518], ["Hf", 0.3817, 0.7162, 0.4901], ["O", 0.6642, 0.7559, 0.2496], ["O", 0.1622, 0.3473, 0.5446], ["O", 0.4735, 0.36, 0.8904], ["O", 0.0439, 0.3158, 0.2139], ["O", 0.7717, 0.0911, 0.4333], ["O", 0.5077, 0.265, 0.3025], ["Hf", 0.2378, 0.9354, 0.6147], ["Al", 0.8737, 0.0213, 0.9708], ["Hf", 0.1618, 0.4994, 0.4354], ["O", 0.6373, 0.7748, 0.7853], ["Al", 0.3905, 0.3559, 0.2422], ["Hf", 0.34, 0.2788, 0.0049], ["O", 0.3737, 0.0288, 0.6833], ["Al", 0.6924, 0.7278, 0.0981], ["Al", 0.5153, 0.113, 0.6817], ["O", 0.7939, 0.2704, 0.8325], ["Hf", 0.2039, 0.6062, 0.7093], ["O", 0.1123, 0.8339, 0.2219], ["O", 0.7337, 0.5424, 0.3882], ["O", 0.0525, 0.5621, 0.6254], ["O", 0.5281, 0.3781, 0.4982], ["Hf", 0.987, 0.7351, 0.9563], ["Hf", 0.5587, 0.9089, 0.2338], ["O", 0.1871, 0.6959, 0.8683], ["O", 0.2983, 0.4749, 0.7631], ["O", 0.7963, 0.4024, 0.6124], ["Al", 0.9467, 0.2653, 0.8597], ["Al", 0.785, 0.5205, 0.0054], ["O", 0.5235, 0.2094, 0.0653], ["Hf", 0.9837, 0.3116, 0.5615], ["O", 0.6022, 0.8929, 0.4121], ["O", 0.609, 0.2435, 0.7161], ["O", 0.9381, 0.7167, 0.7784], ["Hf", 0.6279, 0.2341, 0.911], ["Al", 0.9082, 0.2609, 0.1446], ["O", 0.9807, 0.906, 0.0321], ["O", 0.5422, 0.1152, 0.5201], ["Al", 0.4673, 0.237, 0.4578], ["Al", 0.1765, 0.6882, 0.2029], ["Hf", 0.3466, 0.7222, 0.949], ["Hf", 0.8105, 0.8267, 0.7044], ["O", 0.9587, 0.312, 0.0055], ["Al", 0.0163, 0.9627, 0.1842], ["O", 0.2666, 0.7164, 0.3481], ["O", 0.2804, 0.1416, 0.9189], ["Hf", 0.8965, 0.5441, 0.3094], ["Hf", 0.7253, 0.7397, 0.4245], ["Al", 0.2516, 0.2241, 0.5935], ["O", 0.7709, 0.2456, 0.2263], ["Hf", 0.2393, 0.9135, 0.325], ["O", 0.8869, 0.7124, 0.3493], ["O", 0.389, 0.2636, 0.6595], ["O", 0.0845, 0.6435, 0.0735], ["O", 0.4135, 0.883, 0.9022], ["O", 0.7414, 0.5506, 0.8444], ["O", 0.4844, 0.6071, 0.9131], ["O", 0.4316, 0.4366, 0.118], ["O", 0.8328, 0.6964, 0.036], ["O", 0.1407, 0.1249, 0.6512], ["O", 0.31, 0.7061, 0.1139], ["O", 0.9676, 0.946, 0.6697], ["O", 0.6468, 0.9922, 0.6805], ["O", 0.9766, 0.1083, 0.8728], ["O", 0.6532, 0.0569, 0.2215], ["Hf", 0.6162, 0.9367, 0.8821], ["O", 0.0935, 0.5618, 0.2737], ["O", 0.6787, 0.3846, 0.0047], ["Hf", 0.8959, 0.5381, 0.7354], ["Hf", 0.9415, 0.0235, 0.4962], ["O", 0.9931, 0.3608, 0.7419], ["O", 0.6444, 0.584, 0.0732], ["O", 0.9081, 0.0956, 0.1261], ["O", 0.3526, 0.8951, 0.4749], ["O", 0.023, 0.1816, 0.4309], ["O", 0.7975, 0.8829, 0.5279], ["O", 0.1429, 0.0559, 0.241], ["O", 0.8089, 0.9067, 0.8694], ["O", 0.2049, 0.3974, 1.0], ["O", 0.9163, 0.9734, 0.3117], ["O", 0.7753, 0.6533, 0.6145], ["Al", 0.4338, 0.3994, 0.7367], ["Al", 0.6122, 0.2116, 0.195], ["O", 0.1213, 0.9475, 0.4719], ["O", 0.2976, 0.2402, 0.1788], ["O", 0.2917, 0.762, 0.6499], ["O", 0.8775, 0.1718, 0.6178], ["Al", 0.5398, 0.4787, 0.0133], ["O", 0.1888, 0.9475, 0.7975], ["Al", 0.6612, 0.0037, 0.5138], ["Al", 0.3403, 0.0171, 0.8457], ["Hf", 0.1677, 0.219, 0.3087], ["Al", 0.6046, 0.6212, 0.8032], ["O", 0.3888, 0.9414, 0.232], ["O", 0.307, 0.184, 0.4452], ["O", 0.9774, 0.4404, 0.4341], ["O", 0.7184, 0.0804, 0.9633], ["Al", 0.0621, 0.037, 0.763], ["O", 0.8729, 0.4779, 0.1428], ["O", 0.9545, 0.5304, 0.9195], ["Hf", 0.6417, 0.4987, 0.5398], ["Hf", 0.0587, 0.4598, 0.0682], ["O", 0.2904, 0.5682, 0.5392]]}, "structure_after_r2scan": {"lattice_angstrom": [[10.794, 0.019, 0.019], [0.019, 11.18, 0.04], [0.019, 0.04, 11.332]], "sites_fractional": [["Al", 0.8024, 0.0849, 0.2789], ["O", 0.5475, 0.511, 0.6999], ["O", 0.5049, 0.0867, 0.849], ["Al", 0.7588, 0.2589, 0.683], ["O", 0.274, 0.3996, 0.3406], ["O", 0.5581, 0.6627, 0.4916], ["O", 0.6088, 0.8559, 0.0497], ["Hf", 0.3855, 0.7277, 0.4889], ["O", 0.6655, 0.7552, 0.2456], ["O", 0.164, 0.346, 0.5485], ["O", 0.4696, 0.3573, 0.8926], ["O", 0.0443, 0.3181, 0.2108], ["O", 0.7662, 0.0865, 0.4327], ["O", 0.5099, 0.2662, 0.3002], ["Hf", 0.2318, 0.9371, 0.615], ["Al", 0.8761, 0.0174, 0.9696], ["Hf", 0.1636, 0.4967, 0.4423], ["O", 0.6372, 0.7717, 0.787], ["Al", 0.3887, 0.3568, 0.2405], ["Hf", 0.3385, 0.2692, 0.0083], ["O", 0.3676, 0.0322, 0.6846], ["Al", 0.6897, 0.7255, 0.0959], ["Al", 0.5109, 0.1162, 0.6827], ["O", 0.7943, 0.2716, 0.8319], ["Hf", 0.2038, 0.6131, 0.7069], ["O", 0.1167, 0.8381, 0.222], ["O", 0.7373, 0.5453, 0.3924], ["O", 0.0523, 0.5601, 0.6241], ["O", 0.5301, 0.3758, 0.4979], ["Hf", 0.9938, 0.7326, 0.9564], ["Hf", 0.5577, 0.9096, 0.2279], ["O", 0.1875, 0.6947, 0.87], ["O", 0.3, 0.4826, 0.756], ["O", 0.7973, 0.3998, 0.6133], ["Al", 0.9505, 0.2659, 0.8611], ["Al", 0.7842, 0.521, 0.0083], ["O", 0.5228, 0.2066, 0.0649], ["Hf", 0.9816, 0.3099, 0.5622], ["O", 0.5966, 0.8927, 0.4056], ["O", 0.6058, 0.2436, 0.7201], ["O", 0.9441, 0.7143, 0.7805], ["Hf", 0.6279, 0.2329, 0.911], ["Al", 0.9121, 0.2542, 0.141], ["O", 0.9818, 0.902, 0.0334], ["O", 0.5403, 0.1174, 0.5234], ["Al", 0.4711, 0.2372, 0.4519], ["Al", 0.1831, 0.6936, 0.2059], ["Hf", 0.3503, 0.7223, 0.9486], ["Hf", 0.8112, 0.8208, 0.7042], ["O", 0.9546, 0.3124, 0.0046], ["Al", 0.0166, 0.9633, 0.1828], ["O", 0.2863, 0.7321, 0.3405], ["O", 0.2733, 0.1346, 0.9254], ["Hf", 0.9028, 0.5455, 0.3084], ["Hf", 0.7249, 0.7409, 0.4165], ["Al", 0.2525, 0.2212, 0.5946], ["O", 0.774, 0.2428, 0.226], ["Hf", 0.241, 0.9205, 0.3273], ["O", 0.8914, 0.7128, 0.3492], ["O", 0.3851, 0.2624, 0.6689], ["O", 0.0875, 0.6415, 0.0811], ["O", 0.4131, 0.8826, 0.8973], ["O", 0.7431, 0.5468, 0.8498], ["O", 0.4844, 0.6025, 0.9102], ["O", 0.4286, 0.4341, 0.1171], ["O", 0.8317, 0.6942, 0.0295], ["O", 0.1331, 0.1259, 0.6485], ["O", 0.3167, 0.7101, 0.1108], ["O", 0.9672, 0.9441, 0.6656], ["O", 0.6392, 0.9888, 0.6794], ["O", 0.9758, 0.1088, 0.8726], ["O", 0.6527, 0.0567, 0.2187], ["Hf", 0.6149, 0.9362, 0.8788], ["O", 0.1014, 0.5754, 0.2903], ["O", 0.6793, 0.3823, 0.0064], ["Hf", 0.8975, 0.5364, 0.7377], ["Hf", 0.9385, 0.0228, 0.4955], ["O", 0.9956, 0.3571, 0.7418], ["O", 0.64, 0.5823, 0.0754], ["O", 0.9123, 0.0925, 0.1225], ["O", 0.3522, 0.905, 0.4787], ["O", 0.0181, 0.1829, 0.4307], ["O", 0.7915, 0.8771, 0.5294], ["O", 0.1408, 0.0598, 0.2443], ["O", 0.8125, 0.9063, 0.8643], ["O", 0.2065, 0.3926, 0.9932], ["O", 0.915, 0.9731, 0.3106], ["O", 0.7769, 0.6453, 0.6273], ["Al", 0.4337, 0.3963, 0.7405], ["Al", 0.6124, 0.2111, 0.192], ["O", 0.1172, 0.9493, 0.4707], ["O", 0.2955, 0.2406, 0.1807], ["O", 0.2912, 0.7675, 0.6485], ["O", 0.8729, 0.1691, 0.6175], ["Al", 0.5372, 0.4763, 0.0126], ["O", 0.183, 0.948, 0.7963], ["Al", 0.6537, 0.9987, 0.5145], ["Al", 0.3345, 0.0166, 0.8447], ["Hf", 0.1649, 0.2212, 0.3111], ["Al", 0.6068, 0.6176, 0.8012], ["O", 0.3886, 0.9574, 0.2308], ["O", 0.3073, 0.1848, 0.4475], ["O", 0.9772, 0.4364, 0.433], ["O", 0.7185, 0.0773, 0.9615], ["Al", 0.0548, 0.0383, 0.7599], ["O", 0.8753, 0.4857, 0.1433], ["O", 0.9632, 0.5306, 0.9192], ["Hf", 0.6433, 0.4984, 0.5409], ["Hf", 0.0601, 0.4597, 0.062], ["O", 0.2891, 0.581, 0.5349]]}, "run_times": ["r²SCAN and HSE06 on the channel in our DFT code, 2 runs (3 to 12 atoms): 17 to 235 s each on 16 vCPUs (AMD EPYC, Intel Xeon).", "melt, quench and vibrations of the glass with PET-MAD, 6 runs (110 atoms): 1,183 to 3,055 s each on 4 vCPUs (AMD EPYC, Intel Xeon).", "r²SCAN relaxation of the glass in our DFT code, 6 runs (110 atoms): 103 to 421 s each on 16 vCPUs (AMD EPYC, Intel Xeon).", "levels of the glass in our DFT code, once with HSE06 and twice with dielectric-dependent PBE0, 6 runs (110 atoms): 289 to 497 s each on 16 vCPUs (AMD EPYC).", "melt and quench of the film with PET-MAD, 16 runs (166 atoms): 999 to 2,696 s each on 4 vCPUs (AMD EPYC, Intel Xeon).", "relaxation of the sheet on the film with PET-MAD and D3, 16 runs (202 atoms): 389 to 1,817 s each on 4 vCPUs (AMD EPYC, Intel Xeon).", "r²SCAN+rVV10 relaxation of the stack in our DFT code, 16 runs (202 atoms): 135 to 577 s each on 16 vCPUs (AMD EPYC, Intel Xeon)."]}